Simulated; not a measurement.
{"formula": "Sr2AuGa2", "space_group": "C2/m", "property": "plasma frequency and Fermi velocity", "method": {"name": "r²SCAN", "program": "The DFT code and BoltzTraP2 26.3.1", "known_error": "In our tests on 28 metals, its plasma frequencies missed the measured ones by 13% in the median and were mostly too high, most of all in the magnets Fe and FeSn, at 1.7 and 2.6 times the measured."}, "notes": ["BoltzTraP2 interpolated the bands from 1639 irreducible k-points. The sums over the Fermi surface are at 300 K, without spin–orbit coupling. The plasma frequency is Drude's, unscreened. All electrons are taken to have one mean free path λ, which isn't calculated. Correlations that make electrons heavier are left out."], "values": {"plasma_frequency_eV": 2.87, "rms_fermi_velocity_1e5_m_per_s": 4.02, "resistivity_times_mean_free_path_1e-16_ohm_m2": 26.8, "lowest_plasma_frequency_eV": 1.69, "highest_plasma_frequency_eV": 3.85, "resistivity_times_mean_free_path_along_best_axis_1e-16_ohm_m2": 16.0, "resistivity_times_mean_free_path_along_worst_axis_1e-16_ohm_m2": 62.4}, "structure": {"cell": {"a": 11.552, "b": 4.58, "c": 11.585, "beta": 115.65}, "sites": [["Sr", "4i", 0.0971, 0, 0.3883], ["Sr", "4i", 0.2928, 0, 0.8511], ["Au", "4i", 0.4296, 0, 0.1799], ["Ga", "4i", 0.044, 0, 0.921], ["Ga", "4i", 0.3948, 0, 0.3934]], "relaxed_in": "r²SCAN", "starting_structure": "a calculated one from the Alexandria database"}, "ground_state": {"method": "r²SCAN", "program": "dft", "energy_above_hull_meV_per_atom": 82, "magnetic_order": "none"}, "notes_on_the_results": {"notes": ["The plasma frequency is 3.85 eV along b, 2.66 at 13° from c and 1.69 at 13° from the normal to the bc plane, with a root mean square of 2.87. On their own k-mesh, these sums have 0.54 states per eV and atom at the Fermi level.", "The resistivity times λ is 16.0 × 10⁻¹⁶ Ω m² along b, 30.0 at 10° from c and 62.4 at 10° from the normal to the bc plane, with a harmonic mean of 26.8."]}, "run_times": {"this_property": ["r²SCAN single point with band energies, 7 runs (10 atoms, 200 k-points): from 14 s (bands at 82 k-points) to 58 s (bands at 1,639 k-points) on 16 vCPUs (AMD EPYC), summing to 4.0 min.", "BoltzTraP2, band interpolation and Boltzmann transport, 4 runs (10 atoms, 7 bands): from 3 s (82 irreducible k-points) to 15 s (1,639 irreducible k-points) on 4 vCPUs (AMD EPYC), summing to 25 s.", "Together these used 65 vCPU-minutes."]}}